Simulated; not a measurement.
{"formula": "CoP2", "space_group": "P2_1/c", "property": "relaxed structure and ground state", "method": {"name": "revPBE+D3", "program": "dft", "in_general": "The crystal is relaxed with density functional theory in a plane-wave PAW code, using revPBE+D3, with spin. That is revPBE, a GGA functional, with the D3(BJ) correction for dispersion forces. DFT starts from a learned potential's guess (PET-MAD or PET-OMat) where that lies near the starting structure, and from the starting structure too where the guess goes far. A few collinear magnetic orders are tried wherever a moment survives, and the relaxation keeps the starting symmetry unless such an order lowers it. All this is at 0 K, for perfectly ordered crystals, without zero-point energy, spin–orbit coupling or a Hubbard U."}, "structure": {"cell": {"a": 5.44, "b": 5.458, "c": 5.522, "beta": 114.92}, "sites": [["Co", "4e", 0.2284, 0.001, 0.2102], ["P", "4e", 0.1616, 0.1289, 0.8154], ["P", "4e", 0.3419, 0.6288, 0.1298]], "relaxed_in": "revPBE+D3", "starting_structure": "a measured one from the Crystallography Open Database", "before_relaxation": {"space_group": "P2_1/c", "cell": {"a": 5.551, "b": 5.549, "c": 5.614, "beta": 114.71}, "sites": [["Co", "4e", 0.2292, 0.0012, 0.2141], ["P", "4e", 0.1617, 0.1279, 0.818], ["P", "4e", 0.341, 0.6267, 0.1352]]}}, "values": {"volume_Å3_per_atom": 12.39, "density_g_per_cm3": 5.4, "formation_energy_eV_per_atom": -0.703, "band_gap_eV": 0.48, "least_direct_gap_eV": 0.48, "magnetic_order": "none"}, "measured": ["Measured at an unlisted temperature: a = 5.551 Å, b = 5.549 Å, c = 5.614 Å and β = 114.71° (Jeitschko et al., Journal of Solid State Chemistry 52, 320, 1984; COD 1536136). The relaxed volume is 5.3% smaller. In the measured cell, the relaxed fractional coordinates put every atom within 0.04 Å of its measured place."], "notes_on_the_results": {"notes": ["Relaxed CoP₂: space group P2_1/c, 12 atoms in the primitive cell, 12.39 Å³ per atom, 5.40 g/cm³", "Neighbours: Co has 6 P at 2.17 to 2.25 Å and 1 Co at 2.59 Å [CoP₆ octahedron, angles 79 to 107°]. P1 has 3 Co (2 at 2.17 and 1 at 2.18 Å) and 1 P at 2.20 Å. P2 has 1 P at 2.20 Å and 3 Co (1 at 2.22, 1 at 2.23 and 1 at 2.25 Å).", "Formation energy: −0.703 eV per atom, from ferromagnetic hcp Co (space group P6_3/mmc) and black P (space group Cmce; measured enthalpies start from red P or else from white P, which lies higher).", "Magnetism: no moments survive from a start with parallel spins.", "Band gap (revPBE+D3): 0.48 eV, direct, at the zone-boundary point k = (0.5, 0, 0). Here k is in the reciprocal axes of the conventional cell."]}, "run_times": {"this_calculation": ["The learned potential PET-OMat, first guess at the structure, which DFT may not use (12 atoms): 7 s on 4 vCPUs (Intel Xeon).", "revPBE+D3 single point, 3 runs (12 atoms): from 7 s (60 k-points, spin-polarised) to 9 s (256 k-points) on 4 vCPUs (AMD EPYC), summing to 24 s.", "revPBE+D3 relaxation (12 atoms, 128 k-points, 7 steps): 12 s on 4 vCPUs (AMD EPYC).", "revPBE+D3 single point with band energies (12 atoms, 144 k-points, bands at 248 k-points): 9 s on 16 vCPUs (Intel Xeon).", "revPBE+D3 single point with band energies, 2 runs (12 atoms, 144 k-points): 8 s (bands at 47 k-points) and 8 s (bands at 23 k-points) on 4 vCPUs (AMD EPYC).", "s-dftd3, D3 dispersion energies at several volumes (12 atoms): 1 s on 4 vCPUs (Intel Xeon).", "Together these used 6.4 vCPU-minutes."]}}